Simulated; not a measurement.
{"material": "W(110) on Ta₂Si(112) (CuAl₂ structure)", "family": "metal films on silicides and a germanide", "design": {"metal": "W(110)", "substrate": "Ta2Si(112)"}, "interface": "W(110) on Ta₂Si(112) (CuAl₂ structure)", "metal_structure": "bcc", "model": "A clean film on a clean face, at 0 K. It is strained to a common cell with at least six of its atoms to a layer, and never to a smaller one or a multiple of that, even where the two lattices match, so it usually meets the face at many different sites. The work of adhesion is the work to part them, or twice the metal's surface energy if that is less. The contact angle follows from it by the Young–Dupré equation.", "method": "r²SCAN+rVV10 with PAW at 450 eV, in the DFT code. The learned potential PET-MAD searched for the face's reconstruction and the film's placing, and DFT relaxed the lowest that it found, with the ceramic's lower half held and the film's outer layers rigid. There is no dipole correction. Each material's crystal and surface energy, and an insulator's band edges, were calculated once beforehand, and aren't among this design's timed runs.", "check_against_measurements": {"summary": "No measurement of wetting was found for these crystals, so the values are unchecked. On insulating oxides and halides, the same method's changes were 0.73 J/m² off, against 0.84 for predicting none.", "properties": {}}, "work_of_adhesion_J_per_m2": 4.8, "work_to_part_J_per_m2": 4.8, "work_to_part_before_sides_relax_J_per_m2": 5.24, "work_to_part_by_PET_MAD_J_per_m2": 4.42, "given_back_as_sides_relax_J_per_m2": {"film": 0.24, "ceramic": 0.2}, "contact_angle_degrees": 77, "metal_surface_energy_J_per_m2": 3.91, "ceramic_surface_energy_mean_of_both_faces_J_per_m2": 2.95, "first_layer_above_highest_ceramic_atom_angstrom": 2.11, "first_layer_to_nearest_ceramic_atom": {"W–Ta": {"least_angstrom": 2.6, "mean_angstrom": 2.83, "film_atoms": 13, "film_atoms_near_the_least": 11, "near_means_within_angstrom": 0.35}, "W–Si": {"least_angstrom": 2.48, "mean_angstrom": 2.85, "film_atoms": 13, "film_atoms_near_the_least": 7, "near_means_within_angstrom": 0.35}}, "in_the_top_angstrom_of_a_cell_of_the_bare_face": "4 Ta and 2 Si", "area_angstrom2": 87.5, "film_principal_strains": [-0.0023, -0.0452], "angle_as_laid_between_film_shortest_in_plane_bond_and_face_shortest_repeat_degrees": 30.0, "k_mesh": [5, 2, 1], "crystals": ["Ta₂Si is indexed in I4/mcm, with a = 6.153 Å, c = 5.041 Å, as DFT relaxed it. It started from the Materials Project's entry mp-2783, which PET-MAD relaxed first."], "structure_relaxed_by_PET_MAD": {"cell_angstrom": [[0.0, 5.028, 0.0], [-17.403, 0.0, 0.0], [0.0, 0.0, 27.049]], "elements": ["Ta", "Ta", "Ta", "Ta", "Ta", "Ta", "Si", "Si", "Si", "Si", "Ta", "Ta", "Ta", "Ta", "Si", "Si", "Ta", "Ta", "Ta", "Ta", "Si", "Si", "Ta", "Ta", "Ta", "Ta", "Ta", "Ta", "Si", "Si", "Si", "Si", "Ta", "Ta", "Ta", "Ta", "Ta", "Ta", "Si", "Si", "Ta", "Ta", "Ta", "Ta", "Si", "Si", "Ta", "Ta", "W", "W", "W", "W", "W", "W", "W", "W", "W", "W", "W", "W", "W", "W", "W", "W", "W", "W", "W", "W", "W", "W", "W", "W", "W", "W", "W", "W", "W", "W", "W", "W", "W", "W", "W", "W", "W", "W", "W", "W", "W", "W", "W", "W", "W", "W", "W", "W", "W", "W", "W", "W"], "positions_angstrom": [[-6.525, 0.607, 5.5], [-15.227, 0.607, 5.5], [-0.762, 4.512, 5.949], [-9.463, 4.512, 5.949], [-3.586, 4.514, 5.953], [-12.288, 4.514, 5.953], [-4.317, 1.955, 5.599], [-13.018, 1.955, 5.599], [-0.033, 1.954, 5.601], [-8.735, 1.954, 5.601], [-6.526, 3.147, 6.502], [-15.228, 3.147, 6.502], [-2.176, 1.872, 7.152], [-10.878, 1.872, 7.152], [-0.003, 3.14, 7.974], [-8.704, 3.14, 7.974], [-5.096, 0.658, 7.954], [-13.798, 0.658, 7.954], [-7.957, 0.658, 7.955], [-16.659, 0.658, 7.955], [-4.348, 3.14, 7.974], [-13.05, 3.14, 7.974], [-2.175, 4.443, 8.684], [-10.877, 4.443, 8.684], [-6.525, 3.058, 9.503], [-15.228, 3.022, 9.455], [-0.755, 1.78, 10.103], [-9.489, 1.894, 10.123], [-4.374, 4.399, 10.169], [-13.092, 4.371, 10.145], [-17.374, 4.326, 10.17], [-8.674, 4.434, 10.127], [-3.569, 1.852, 10.131], [-12.308, 1.838, 10.126], [-6.527, 0.682, 11.039], [-15.21, 0.633, 10.947], [-2.163, 4.329, 11.615], [-10.873, 4.515, 11.479], [-17.317, 0.314, 12.519], [-8.745, 0.753, 12.541], [-5.182, 3.068, 12.31], [-13.833, 3.11, 12.351], [-8.112, 3.289, 12.389], [-16.674, 2.846, 12.318], [-4.269, 0.557, 12.452], [-13.077, 0.635, 12.609], [-2.024, 1.873, 12.622], [-10.901, 2.081, 12.534], [-14.667, 6.617, 14.649], [-13.264, 4.274, 14.79], [-12.018, 6.931, 14.851], [-17.324, 6.305, 14.804], [-15.96, 3.974, 14.688], [-20.036, 5.746, 14.847], [-18.624, 3.543, 14.726], [-22.7, 5.378, 14.736], [-21.303, 8.127, 14.715], [-25.309, 4.941, 14.815], [-23.987, 7.68, 14.778], [-27.968, 4.61, 14.424], [-26.657, 7.25, 14.778], [-13.979, 7.937, 17.026], [-12.631, 5.598, 17.048], [-11.267, 3.285, 17.026], [-16.63, 7.578, 17.027], [-15.305, 5.247, 17.017], [-19.313, 7.178, 17.04], [-17.975, 4.853, 17.04], [-22.0, 6.762, 17.046], [-20.662, 4.449, 17.041], [-24.676, 6.358, 17.059], [-23.323, 4.044, 17.052], [-27.357, 5.96, 17.024], [-26.017, 3.65, 17.039], [-14.633, 6.574, 19.314], [-13.294, 4.254, 19.314], [-11.956, 6.961, 19.314], [-17.31, 6.187, 19.314], [-15.972, 3.867, 19.314], [-19.988, 5.801, 19.314], [-18.649, 3.48, 19.314], [-22.665, 5.414, 19.314], [-21.327, 8.121, 19.314], [-25.343, 5.027, 19.314], [-24.004, 7.735, 19.314], [-28.02, 4.64, 19.314], [-26.682, 7.348, 19.314], [-13.964, 7.928, 21.549], [-12.625, 5.607, 21.549], [-11.286, 3.287, 21.549], [-16.641, 7.541, 21.549], [-15.302, 5.22, 21.549], [-19.319, 7.154, 21.549], [-17.98, 4.834, 21.549], [-21.996, 6.768, 21.549], [-20.657, 4.447, 21.549], [-24.674, 6.381, 21.549], [-23.335, 4.06, 21.549], [-27.351, 5.994, 21.549], [-26.012, 3.673, 21.549]]}, "structure_relaxed_by_DFT": {"cell_angstrom": [[0.0, 5.028, 0.0], [-17.403, 0.0, 0.0], [0.0, 0.0, 27.049]], "elements": ["Ta", "Ta", "Ta", "Ta", "Ta", "Ta", "Si", "Si", "Si", "Si", "Ta", "Ta", "Ta", "Ta", "Si", "Si", "Ta", "Ta", "Ta", "Ta", "Si", "Si", "Ta", "Ta", "Ta", "Ta", "Ta", "Ta", "Si", "Si", "Si", "Si", "Ta", "Ta", "Ta", "Ta", "Ta", "Ta", "Si", "Si", "Ta", "Ta", "Ta", "Ta", "Si", "Si", "Ta", "Ta", "W", "W", "W", "W", "W", "W", "W", "W", "W", "W", "W", "W", "W", "W", "W", "W", "W", "W", "W", "W", "W", "W", "W", "W", "W", "W", "W", "W", "W", "W", "W", "W", "W", "W", "W", "W", "W", "W", "W", "W", "W", "W", "W", "W", "W", "W", "W", "W", "W", "W", "W", "W"], "positions_angstrom": [[-6.525, 0.607, 5.5], [-15.227, 0.607, 5.5], [-0.762, 4.512, 5.949], [-9.463, 4.512, 5.949], [-3.586, 4.514, 5.953], [-12.288, 4.514, 5.953], [-4.317, 1.955, 5.599], [-13.018, 1.955, 5.599], [-0.033, 1.954, 5.601], [-8.735, 1.954, 5.601], [-6.526, 3.147, 6.502], [-15.228, 3.147, 6.502], [-2.176, 1.872, 7.152], [-10.878, 1.872, 7.152], [-0.003, 3.14, 7.974], [-8.704, 3.14, 7.974], [-5.096, 0.658, 7.954], [-13.798, 0.658, 7.954], [-7.957, 0.658, 7.955], [-16.659, 0.658, 7.955], [-4.348, 3.14, 7.974], [-13.05, 3.14, 7.974], [-2.175, 4.443, 8.684], [-10.877, 4.443, 8.684], [-6.52, 3.126, 9.493], [-15.229, 3.044, 9.444], [-0.732, 1.786, 10.102], [-9.434, 1.902, 10.139], [-4.369, 4.433, 10.176], [-13.089, 4.372, 10.145], [-17.375, 4.324, 10.19], [-8.679, 4.442, 10.146], [-3.595, 1.886, 10.145], [-12.334, 1.846, 10.15], [-6.531, 0.706, 10.993], [-15.203, 0.629, 10.927], [-2.186, 4.378, 11.625], [-10.889, 4.527, 11.52], [-17.306, 0.341, 12.497], [-8.714, 0.762, 12.555], [-5.191, 3.201, 12.294], [-13.866, 3.149, 12.325], [-8.094, 3.314, 12.381], [-16.685, 2.875, 12.325], [-4.294, 0.685, 12.473], [-13.076, 0.678, 12.619], [-2.038, 1.947, 12.626], [-10.875, 2.085, 12.516], [-14.67, 6.624, 14.646], [-13.279, 4.301, 14.784], [-12.026, 6.962, 14.852], [-17.32, 6.274, 14.804], [-15.968, 3.964, 14.711], [-20.038, 5.706, 14.819], [-18.632, 3.518, 14.744], [-22.699, 5.287, 14.734], [-21.305, 8.057, 14.733], [-25.307, 4.902, 14.815], [-23.998, 7.605, 14.738], [-27.981, 4.605, 14.388], [-26.68, 7.237, 14.789], [-13.988, 7.92, 16.999], [-12.628, 5.581, 17.02], [-11.275, 3.276, 17.005], [-16.634, 7.557, 17.012], [-15.307, 5.227, 17.003], [-19.315, 7.143, 17.015], [-17.985, 4.828, 17.022], [-22.005, 6.719, 17.021], [-20.667, 4.414, 17.024], [-24.673, 6.326, 17.035], [-23.333, 4.001, 17.022], [-27.367, 5.944, 16.999], [-26.018, 3.625, 17.01], [-14.637, 6.55, 19.291], [-13.298, 4.229, 19.291], [-11.96, 6.936, 19.291], [-17.314, 6.163, 19.291], [-15.976, 3.842, 19.291], [-19.992, 5.776, 19.291], [-18.653, 3.455, 19.291], [-22.669, 5.389, 19.291], [-21.331, 8.097, 19.291], [-25.347, 5.002, 19.291], [-24.008, 7.71, 19.291], [-28.024, 4.616, 19.291], [-26.686, 7.323, 19.291], [-13.968, 7.903, 21.527], [-12.629, 5.583, 21.527], [-11.29, 3.262, 21.527], [-16.645, 7.516, 21.527], [-15.306, 5.196, 21.527], [-19.323, 7.13, 21.527], [-17.984, 4.809, 21.527], [-22.0, 6.743, 21.527], [-20.661, 4.422, 21.527], [-24.678, 6.356, 21.527], [-23.339, 4.036, 21.527], [-27.355, 5.969, 21.527], [-26.016, 3.649, 21.527]]}, "run_times": ["search of a film's placings with PET-MAD (100 atoms): 50 s on 16 vCPUs (Intel Xeon).", "r²SCAN+rVV10 relaxation of a slab, 5 runs (48 to 100 atoms): 64 to 325 s each on 16 vCPUs (Intel Xeon)."]}